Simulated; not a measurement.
{"formula": "AgCuIrF6", "space_group": "P4_2nm", "property": "relaxed structure and formation energy", "method": {"name": "r²SCAN", "program": "our DFT code", "known_error": "On oxides and halides in our tests, it missed measured formation enthalpies by 0.07 eV per atom and volumes by 1% on average. Its competing phases and elements may have used any of our builds. Put on one zero, their energies agreed within 0.13 meV per atom in nine of ten, but about one magnetic run in fifty ended in another state."}, "notes": ["A learned potential took the relaxation's first steps, and DFT finished it. No distortion of lower symmetry was looked for, except any that an order of spins or orbitals brings, so the crystal may be unstable against one.", "The values with spin–orbit coupling rest on a further run, with no atom moved and the spins started along c. All the others leave it out. In our tests on six compounds, our DFT code and VASP differed by 0.01 eV per atom on average in the coupling's effect on the formation energy.", "The hull is built from a list of measured and predicted phases of these elements, in the same method. Most of those were relaxed by a learned potential and then loosely by DFT, which in a few left the potential's cell as it was.", "In our tests the cohesive energies of 22 transition metals missed by 0.4 eV per atom on average, and a compound carries its elements' errors in proportion.", "The states at the Fermi level are averaged over about 0.1 eV.", "A label such as F1 counts that element's sites, in the structure's order.", "The formation energy is relative to fcc Ag, fcc Cu, fcc Ir and F₂ molecules.", "Our list of phases has no other structure of this formula, so none was compared.", "Without a U, r²SCAN can turn an insulating oxide or halide with moments into a metal.", "r²SCAN can give a metal moments that are too large, or that the real one lacks, and can choose the wrong order."], "caution": "Some of these results are doubtful; see the notes after them.", "values": {"formation_energy_eV_per_atom": -1.496, "energy_above_hull_meV_per_atom": 92, "cohesive_energy_eV_per_atom": 3.63, "band_gap_eV": 0.0, "states_at_fermi_level_per_eV_per_atom": 0.4, "unenhanced_sommerfeld_coefficient_mJ_per_K2_per_mol_of_atoms": 0.95, "density_g_per_cm3": 6.55, "volume_Å3_per_atom": 13.45, "magnetic_order": "ferromagnetic", "kind_of_order_is_decided_in_this_method": true, "net_moment_μB_per_formula_unit": 1.0, "formation_energy_with_spin_orbit_eV_per_atom": -1.514, "band_gap_with_spin_orbit_eV": 0.0, "states_at_fermi_level_with_spin_orbit_per_eV_per_atom": 0.62, "dimensions_of_bonding": 3, "is_polar": true, "nearest_neighbours_Å": {"Ir–F": 1.98, "Cu–F": 2.02, "Ag–F": 2.26}, "neighbours": {"Ag": "6 F (2 at 2.26, 2 at 2.34 and 2 at 2.37 Å) [AgF₆ octahedron, angles 76 to 103°]", "Cu": "6 F (2 at 2.02, 2 at 2.09 and 2 at 2.24 Å) [CuF₆ octahedron, uneven bonds, angles 65 to 102°]", "Ir": "6 F (2 at 1.98, 2 at 1.99 and 2 at 2.05 Å) [IrF₆ octahedron, angles 75 to 98°]", "F1": "1 Ir at 1.98 Å, 1 Cu at 2.24 Å and 1 Ag at 2.26 Å", "F2": "1 Cu at 2.02 Å, 1 Ir at 2.05 Å (Cu–F–Ir 138°) and 1 Ag at 2.37 Å", "F3": "1 Ir at 1.99 Å, 1 Cu at 2.09 Å and 1 Ag at 2.34 Å"}, "shortest_distances_of_other_pairs_Å": {"Ag–Cu": 3.29, "Ag–Ir": 3.32, "Cu–Ir": 3.46}, "lowest_mixture_of_other_formulas": [{"formula": "AgIrF5", "space_group": "C2/c", "share_of_atoms": 0.389, "formation_energy_eV_per_atom": -1.556, "structure_is_by_analogy": true}, {"formula": "CuF2", "space_group": "P2_1/c", "share_of_atoms": 0.333, "formation_energy_eV_per_atom": -1.833, "structure_is_from": "the Materials Project"}, {"formula": "Ag2IrF6", "space_group": "P4_2/mnm", "share_of_atoms": 0.25, "formation_energy_eV_per_atom": -1.488, "structure_is_from": "OQMD"}, {"formula": "Ir", "share_of_atoms": 0.028}], "energy_above_that_mixture_meV_per_atom": 92}, "structure": {"cell": {"a": 4.901, "c": 10.076}, "sites": [["Ag", "2a", 0, 0, 0], ["Cu", "2a", 0, 0, 0.3268], ["Ir", "2a", 0, 0, 0.6703], ["F", "4c", 0.1741, 0.1741, 0.514], ["F", "4c", 0.2091, 0.2091, 0.8145], ["F", "4c", 0.2129, 0.2129, 0.1801]], "relaxed_in": "r²SCAN", "before_relaxation": {"source": "a calculated one from the Alexandria database", "space_group": "P4_2nm", "cell": {"a": 5.01, "c": 10.268}, "sites": [["Ag", "2a", 0, 0, 0], ["Cu", "2a", 0, 0, 0.3255], ["Ir", "2a", 0, 0, 0.6663], ["F", "4c", 0.1735, 0.1735, 0.5116], ["F", "4c", 0.1987, 0.1987, 0.8091], ["F", "4c", 0.2172, 0.2172, 0.1762]]}}, "notes_on_the_results": {"notes": ["Through its 6 F, Ag shares edges with 1 Cu and 1 Ir, and corners with 4 Cu and 4 Ir. Through its 6 F, Cu shares edges with 1 Ag and 1 Ir, and corners with 4 Ag and 4 Ir. Through its 6 F, Ir shares edges with 1 Ag and 1 Cu, and corners with 4 Ag and 4 Cu.", "Spin–orbit coupling's change in the states at the Fermi level is so large that it may come from a sharp peak in the density of states, and is then unreliable."]}, "run_times": {"relaxation_and_ground_state": ["The learned potential PET-MAD, first guess at the structure, which DFT may not use (18 atoms): 10 s on 4 vCPUs (Intel Xeon).", "Our DFT code, r²SCAN single point, 7 runs (18 atoms): from 18 s (128 k-points, light settings) to 39 s (128 k-points, spin-polarised, light settings) on 4 vCPUs (AMD EPYC), summing to 3.9 min.", "Our DFT code, r²SCAN single point, 14 runs (spin-polarised): from 15 s (18 atoms, 128 k-points, light settings) to 92 s (72 atoms, 32 k-points, light settings) on 16 vCPUs (AMD EPYC), summing to 8.2 min.", "Our DFT code, r²SCAN relaxation (18 atoms, 192 k-points, spin-polarised, 7 steps): 35 s on 16 vCPUs (AMD EPYC).", "Our DFT code, r²SCAN single point with band energies, 2 runs (18 atoms, 400 k-points, spin-polarised): 35 s (bands at 21 k-points) and 51 s (bands at 121 k-points) on 16 vCPUs (AMD EPYC).", "Our DFT code, r²SCAN single point with density of states (18 atoms, 72 k-points, 576-point k-mesh for the density of states, spin-polarised): 26 s on 16 vCPUs (AMD EPYC).", "Our DFT code, r²SCAN+SOC single point with density of states (18 atoms, 72 k-points, 576-point k-mesh for the density of states): 3.7 min on 16 vCPUs (AMD EPYC).", "Together these used 4.1 vCPU-hours."]}}